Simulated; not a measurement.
{"formula": "MoNi4Pt3", "space_group": "I4/mmm", "property": "relaxed structure and formation energy", "method": {"name": "r²SCAN", "program": "dft", "known_error": "On magnetic metals in our tests, it missed measured formation enthalpies by 0.08 eV per atom and volumes by 2% on average. Its competing phases and elements may have used any of our builds. Put on one zero, their energies agreed within 0.13 meV per atom in nine of ten, but about one magnetic run in fifty ended in another state."}, "notes": ["A learned potential took the relaxation's first steps, and DFT finished it. No distortion of lower symmetry was looked for, except any that an order of spins or orbitals brings, so the crystal may be unstable against one.", "The values with spin–orbit coupling rest on a further run, with no atom moved and the spins started along c. All the others leave it out.", "The hull is built from a list of measured and predicted phases of these elements, in the same method. Most of those were relaxed by a learned potential and then loosely by DFT, which in a few left the potential's cell as it was.", "In our tests the cohesive energies of 22 transition metals missed by 0.4 eV per atom on average, and a compound carries its elements' errors in proportion.", "The states at the Fermi level are averaged over about 0.1 eV.", "A label such as Pt1 counts that element's sites, in the structure's order.", "The formation energy is relative to bcc Mo, ferromagnetic fcc Ni and fcc Pt.", "Our list of phases has no other structure of this formula, so none was compared."], "caution": "Some of these results are doubtful; see the notes after them.", "values": {"formation_energy_eV_per_atom": -0.106, "energy_above_hull_meV_per_atom": 84, "cohesive_energy_eV_per_atom": 5.27, "band_gap_eV": 0.0, "states_at_fermi_level_per_eV_per_atom": 0.93, "unenhanced_sommerfeld_coefficient_mJ_per_K2_per_mol_of_atoms": 2.18, "density_g_per_cm3": 14.72, "volume_Å3_per_atom": 12.91, "magnetic_order": "antiferromagnetic", "kind_of_order_is_decided_in_this_method": false, "net_moment_μB_per_formula_unit": 0.0, "formation_energy_with_spin_orbit_eV_per_atom": -0.102, "band_gap_with_spin_orbit_eV": 0.0, "states_at_fermi_level_with_spin_orbit_per_eV_per_atom": 0.97, "dimensions_of_bonding": 3, "is_polar": false, "nearest_neighbours_Å": {"Mo–Ni": 2.57, "Ni–Pt": 2.57}, "neighbours": {"Mo": "8 Ni at 2.57 Å and 4 Pt at 2.70 Å [cuboctahedron]", "Ni": "2 Mo at 2.57 Å, 6 Pt (2 at 2.57, 2 at 2.61 and 2 at 2.66 Å) and 4 Ni at 2.70 Å [cuboctahedron]", "Pt1": "8 Ni at 2.57 Å and 4 Mo at 2.70 Å [cuboctahedron]", "Pt2": "8 Ni (4 at 2.61 and 4 at 2.66 Å) and 4 Pt at 2.70 Å [cuboctahedron]"}, "shortest_distances_of_other_pairs_Å": {"Mo–Mo": 3.81}, "lowest_mixture_of_other_formulas": [{"formula": "Ni3Pt", "space_group": "Pm-3m", "share_of_atoms": 0.5, "formation_energy_eV_per_atom": -0.09, "structure_is_from": "the Materials Project"}, {"formula": "MoPt2", "space_group": "Immm", "share_of_atoms": 0.375, "formation_energy_eV_per_atom": -0.387, "structure_is_from": "the Materials Project"}, {"formula": "Ni", "share_of_atoms": 0.125}], "energy_above_that_mixture_meV_per_atom": 84}, "structure": {"cell": {"a": 3.815, "c": 14.198}, "sites": [["Mo", "2a", 0, 0, 0], ["Ni", "8g", 0, 0.5, 0.1217], ["Pt", "2b", 0, 0, 0.5], ["Pt", "4e", 0, 0, 0.2524]], "relaxed_in": "r²SCAN", "before_relaxation": {"source": "a calculated one from the Alexandria database", "space_group": "I4/mmm", "cell": {"a": 3.84, "c": 14.438}, "sites": [["Mo", "2a", 0, 0, 0], ["Ni", "8g", 0, 0.5, 0.1215], ["Pt", "2b", 0, 0, 0.5], ["Pt", "4e", 0, 0, 0.2517]]}}, "notes_on_the_results": {"notes": ["The magnetic order is undecided, since the lowest states are too close to rank with confidence. DFT often gives a metal weak moments that the real one lacks, so this one's may not be real."]}, "run_times": {"relaxation_and_ground_state": ["The learned potential PET-OMat, first guess at the structure, which DFT may not use (8 atoms): 8 s on 4 vCPUs (Intel Xeon).", "r²SCAN single point, 13 runs: from 8 s (8 atoms, 400 k-points, light settings) to 71 s (8 atoms, 400 k-points, spin-polarised, light settings) on 4 vCPUs (AMD EPYC), summing to 6.2 min.", "r²SCAN single point, 5 runs (spin-polarised): from 14 s (8 atoms, 972 k-points) to 43 s (16 atoms, 200 k-points, light settings) on 16 vCPUs (AMD EPYC), summing to 2.4 min.", "r²SCAN relaxation, 2 runs (8 atoms, spin-polarised): 12 s (400 k-points, 6 steps) and 19 s (972 k-points, 5 steps) on 16 vCPUs (AMD EPYC).", "r²SCAN single point with band energies (8 atoms, 972 k-points, bands at 327 k-points, spin-polarised): 27 s on 16 vCPUs (AMD EPYC).", "r²SCAN single point with density of states (8 atoms, 243 k-points, 1,944-point k-mesh for the density of states, spin-polarised): 13 s on 16 vCPUs (AMD EPYC).", "r²SCAN+SOC single point with density of states (8 atoms, 243 k-points, 1,944-point k-mesh for the density of states): 35 s on 16 vCPUs (AMD EPYC).", "Together these used 91 vCPU-minutes."]}}